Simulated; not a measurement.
{"formula": "Li2PtTeO6", "space_group": "Pnn2", "property": "relaxed structure and formation energy", "method": {"name": "r²SCAN", "program": "dft", "known_error": "On oxides and halides in our tests, it missed measured formation enthalpies by 0.07 eV per atom and volumes by 1% on average. Its competing phases and elements may have used any of our builds. Put on one zero, their energies agreed within 0.13 meV per atom in nine of ten, but about one magnetic run in fifty ended in another state."}, "notes": ["A learned potential took the relaxation's first steps, and DFT finished it. No distortion of lower symmetry was looked for, except any that an order of spins or orbitals brings, so the crystal may be unstable against one.", "The values with spin–orbit coupling rest on a further run, with no atom moved. All the others leave it out.", "The hull is built from a list of measured and predicted phases of these elements, in the same method. Most of those were relaxed by a learned potential and then loosely by DFT, which in a few left the potential's cell as it was.", "In our tests the cohesive energies of 22 transition metals missed by 0.4 eV per atom on average, and a compound carries its elements' errors in proportion.", "A label such as Li1 counts that element's sites, in the structure's order.", "The formation energy is relative to bcc Li, fcc Pt, trigonal Te and O₂ molecules.", "Our list of phases has no other structure of this formula, so none was compared.", "In our tests on compounds of Rh, Ir, Pd, Pt or Au with oxygen or a halogen, the gap in r²SCAN was typically 30 to 50% narrower than HSE06's, which may itself be too wide."], "values": {"formation_energy_eV_per_atom": -1.388, "energy_above_hull_meV_per_atom": 0, "cohesive_energy_eV_per_atom": 4.2, "band_gap_eV": 2.19, "gap_is_direct": true, "least_direct_gap_eV": 2.19, "density_g_per_cm3": 6.88, "volume_Å3_per_atom": 10.43, "magnetic_order": "none", "formation_energy_with_spin_orbit_eV_per_atom": -1.391, "band_gap_with_spin_orbit_eV": 2.19, "least_direct_gap_with_spin_orbit_eV": 2.19, "dimensions_of_bonding": 3, "is_polar": true, "nearest_neighbours_Å": {"Li–O": 1.91, "Te–O": 1.94, "Pt–O": 2.0}, "neighbours": {"Li1": "6 O (2 at 1.91, 2 at 2.14 and 2 at 2.33 Å, the nearest two 120° apart) [LiO₆ octahedron, uneven bonds, angles 73 to 120°]", "Li2": "6 O (2 at 1.95, 2 at 2.14 and 2 at 2.25 Å) [LiO₆ octahedron, uneven bonds, angles 71 to 118°]", "Pt": "6 O (4 at 2.00 and 2 at 2.03 Å) [PtO₆ octahedron, angles 79 to 97°]", "Te": "6 O (2 at 1.94, 2 at 1.95 and 2 at 1.96 Å) [TeO₆ octahedron, angles 81 to 99°]", "O1 and O2": "2 Li (1 at 1.91 to 1.95 and 1 at 2.25 to 2.33 Å), 1 Te at 1.95 to 1.96 Å and 1 Pt at 2.00 Å", "O3": "1 Te at 1.94 Å, 1 Pt at 2.03 Å and 2 Li at 2.14 Å"}, "shortest_distances_of_other_pairs_Å": {"Li–Li": 2.56, "Li–Pt": 3.12}, "lowest_mixture_of_other_formulas": [{"formula": "Li2TeO4", "space_group": "P4_122", "share_of_atoms": 0.7, "formation_energy_eV_per_atom": -1.68, "structure_is_from": "the Materials Project"}, {"formula": "PtO2", "space_group": "Pnnm", "share_of_atoms": 0.3, "formation_energy_eV_per_atom": -0.625, "structure_is_from": "the Materials Project"}], "energy_above_that_mixture_meV_per_atom": -25}, "structure": {"cell": {"a": 4.81, "b": 5.182, "c": 8.374}, "sites": [["Li", "2a", 0, 0, 0], ["Li", "2b", 0, 0.5, 0.3953], ["Pt", "2a", 0, 0, 0.6024], ["Te", "2b", 0, 0.5, 0.7885], ["O", "4c", 0.2052, 0.3348, 0.6136], ["O", "4c", 0.2116, 0.8199, 0.7758], ["O", "4c", 0.2456, 0.3311, 0.9392]], "relaxed_in": "r²SCAN", "before_relaxation": {"source": "a calculated one from the Open Quantum Materials Database", "space_group": "Pnn2", "cell": {"a": 4.807, "b": 5.208, "c": 8.42}, "sites": [["Li", "2a", 0, 0, 0], ["Li", "2b", 0, 0.5, 0.4025], ["Pt", "2a", 0, 0, 0.6072], ["Te", "2b", 0, 0.5, 0.793], ["O", "4c", 0.2083, 0.3344, 0.6175], ["O", "4c", 0.2146, 0.8205, 0.7808], ["O", "4c", 0.2466, 0.3274, 0.9443]]}}, "notes_on_the_results": {"notes": ["Through its 6 O, Li1 shares faces with 2 Li, edges with 1 Pt and 2 Te, and corners with 4 Pt and 2 Te. Through its 6 O, Li2 shares faces with 2 Li, edges with 2 Pt and 1 Te, and corners with 2 Pt and 4 Te. Through its 6 O, Pt shares edges with 3 Li and 2 Te, and corners with 6 Li and 2 Te. Through its 6 O, Te shares edges with 3 Li and 2 Pt, and corners with 6 Li and 2 Pt.", "The relaxed crystal is itself among the listed phases, one from OQMD.", "No moments survive from a start with parallel spins.", "The band gap is direct, at the zone-boundary point k = (0.5, 0.5, 0.5). Here k is in the reciprocal axes of the conventional cell."]}, "run_times": {"relaxation_and_ground_state": ["The learned potential PET-MAD, first guess at the structure, which DFT may not use (20 atoms): 13 s on 4 vCPUs (AMD EPYC).", "r²SCAN single point, 3 runs (20 atoms): from 15 s (36 k-points) to 41 s (180 k-points) on 4 vCPUs (Intel Xeon), summing to 84 s.", "r²SCAN relaxation (20 atoms, 48 k-points, 6 steps): 33 s on 4 vCPUs (Intel Xeon).", "r²SCAN single point with band energies (20 atoms, 48 k-points, bands at 81 k-points): 32 s on 16 vCPUs (Intel Xeon).", "r²SCAN single point with band energies (20 atoms, 48 k-points, bands at 4 k-points): 16 s on 4 vCPUs (Intel Xeon).", "r²SCAN+SOC single point with band energies (20 atoms, 36 k-points, bands at 12 k-points): 24 s on 16 vCPUs (Intel Xeon).", "Together these used 25 vCPU-minutes."]}}